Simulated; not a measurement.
{"formula": "Ca2NiAl4Ge2", "space_group": "I4/mmm", "property": "electron–phonon coupling and superconductivity", "method": {"name": "An attempt at harmonic phonons and their coupling to the electrons by linear response in r²SCAN, without spin–orbit coupling, and then at the isotropic Eliashberg equations, with an assumed μ* of 0.13, the conventional value (arXiv:cond-mat/9604124), which we take at the phonons' root mean square energy", "program": "dft"}, "notes": ["The DFT code relaxed the crystal again in r²SCAN, where its volume is the same. Linear response gave its harmonic phonons and their coupling to the electrons, on a mesh that stands for a supercell 12 Å wide. The electrons' smearing of 0.4 eV, with which the phonons were calculated, can hide a weak charge-density wave. For the sums over the Fermi surface, the phonons and their coupling were interpolated onto a much denser mesh."], "caution": "Some of these results are doubtful; see the notes after them.", "structure": {"cell": {"a": 4.144, "c": 19.832}, "sites": [["Ca", "4e", 0, 0, 0.1865], ["Ni", "2a", 0, 0, 0], ["Al", "8g", 0, 0.5, 0.0657], ["Ge", "4e", 0, 0, 0.3467]], "relaxed_in": "r²SCAN", "starting_structure": "a calculated one, made by putting other elements into a structure from the Materials Project or the Crystallography Open Database and relaxing it with the learned potential PET-OMat"}, "values": {"electron_phonon_coupling_lambda": null, "superconducting_temperature_K": null}, "ground_state": {"method": "r²SCAN", "program": "dft", "energy_above_hull_meV_per_atom": 0, "magnetic_order": "none"}, "notes_on_the_results": {"notes": ["No value is given. Its Fermi surface has features that are too fine for the mesh. There were 2 runs, in which the phonons' mesh, the k-points and the Fermi surface's mesh stood for supercells of the following widths. At 12, 37 and 99 Å, the Fermi surface wasn't well resolved, and λ was 0.38. At 12, 37 and 149 Å, the same happened. No larger mesh was tried, by our limits on a calculation's memory and time.", "The run's numbers follow all the same. They may be far off.", "Coupling: λ = 0.38, with 0.43 states per eV per atom at r²SCAN's Fermi level. The density of states is averaged over much less than 0.1 eV, and a mean over that range differs from it. The phonons that couple have a logarithmic mean of 16.7 meV and a root mean square of 20.8 meV, so λ⟨ω²⟩ = 164 meV². That product goes inversely as the mass of the atoms that move, so it weighs light atoms most, and compares the strength of scattering only between crystals of like masses. The highest phonon is 50.1 meV.", "Phonons under 16.2 meV give half of λ. By wavevector, the 22% of the zone that couples most strongly gives half. The three lowest of the 27 branches give 44%. By the atoms that move, Ca gives 0.09, Ni gives 0.03, Al gives 0.09 and Ge gives 0.17.", "Transition: the isotropic Eliashberg equations give 0.19 K with an assumed repulsion of μ* = 0.13 at the phonons' root mean square energy, 0.52 K with 0.10 and none down to 0.1 K with 0.16. McMillan's formula gives 0.23 K, and Allen and Dynes's 0.23 K.", "The anisotropic equations, which let the gap vary over the Fermi surface as it can in a clean crystal, and follow the density of states away from the Fermi level, give 0.59 K. At a quarter of that temperature, the middle 90% of the states at the Fermi level have gaps of 0.054 to 0.124 meV, a spread of 92% of their mean. With a transition under 1 K, that spread is unsure, and isn't among the values.", "The coupling makes the electrons 1 + λ = 1.38 times as heavy, and with that their heat capacity over the temperature is γ = 12.53 mJ/(mol K²) per formula unit. The bands alone give a plasma energy of E = 2.3 eV and a Fermi speed of v = 0.29 × 10⁶ m/s, in the mean over directions. Without defects, the London penetration depth is then ħc√(1 + λ)/E = 102 nm. Mitrović's fit gives a superconducting gap of Δ = 0.0296 meV for the isotropic transition, and so a coherence length of ħv/(πΔ(1 + λ)) = 1510 nm.", "With an eighth of the points on the mesh for the Fermi surface, λ comes out within 1%, and the transition within 0.1 K. The density of states on the mesh for the Fermi surface is 16% above the converged one, so λ is probably about as much too high. The figure that is given for the states at the Fermi level is the converged one, and not the mesh's. These numbers are from the run at 12, 37 and 149 Å. The phonons were calculated directly at none of the wavevectors that would double the primitive cell, so an instability there could be missed.", "The Fermi level lies on a narrow peak, where the density of states is 73% above its mean over about 0.2 eV either way. The smeared phonons don't feel that peak, and scattering would wash it out, so λ may be too high."], "on_the_method": {"known_error": "In our tests on 39 superconductors it gave 0.3 to 5.5 times the measured transition temperature, and typically 1.3 times, on 20 its λ was typically 1.5 times the value inferred from experiment, and a few metals that hardly superconduct, or don't, got transitions of up to 12 K. Those runs had passed the checks that this one failed."}}, "run_times": {"this_property": ["r²SCAN single point, 2 runs (9 atoms): 7 s (64 k-points) and 12 s (576 k-points) on 4 vCPUs (Intel Xeon).", "r²SCAN relaxation (9 atoms, 243 k-points, 2 steps): 9 s on 4 vCPUs (Intel Xeon).", "r²SCAN DFPT electron–phonon coupling with its ground state, Boltzmann resistivity and Eliashberg equations, 2 runs (9 atoms, 243 k-points, 9-point q-mesh): 19 min (4,608-point fine k- and q-mesh) and 24 min (15,552-point fine k- and q-mesh) on 60 vCPUs (Intel Xeon).", "Together these used 43 vCPU-hours."]}}